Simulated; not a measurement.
{"formula": "Li3TaO4", "space_group": "C2/c", "property": "core-level binding energy in X-ray photoemission", "of": {"line": "Ta 4f7/2"}, "method": {"name": "HSE06 without the valence electrons' spin–orbit coupling, with a core electron taken out of one atom in a supercell of 64 atoms, and the valence electrons relaxed (ΔSCF)", "program": "dft", "known_error": "In our tests without moments, this calculation in HSE06 put 15 measured lines of elements past Ti too low by 0.4 to 2.8 eV, so only differences between one element's crystals should be set against measurements."}, "notes": ["The hole leaves the supercell charged. The DFT code adds 0.69 eV for its periodic images, with the electrons' permittivity of 3.4 to 3.8 that it gives in r²SCAN.", "Counted from the valence band's top, an energy tells as much of that top as of the atom's charge, and a spectrum that is counted from the Fermi level would lie higher.", "By the DFT code's own estimate, its PAW data for the atom with the hole could move these energies by up to 0.25 eV.", "The energies are the calculation's own, with no measured line to set their scale. In the supercell, the DFT code's search for a lower state of the electrons was off. Satellites, vibrations and surfaces are left out.", "The remaining notes are on the crystal's structure and ground state.", "In a wide-gap oxide of Ti, V, Nb, Ta, Mo or W, the gap in r²SCAN is typically 0 to 15% below the measured edge of absorption, by our tests."], "values": {"binding_energy_from_the_valence_band_top_eV": 22.33, "counted_from": "the valence band's top"}, "structure": {"cell": {"a": 8.481, "b": 8.495, "c": 9.28, "beta": 117.08}, "sites": [["Li", "8f", 0.0411, 0.1021, 0.1251], ["Li", "8f", 0.1809, 0.3767, 0.3636], ["Li", "8f", 0.1868, 0.1186, 0.8863], ["Ta", "8f", 0.0796, 0.3583, 0.6248], ["O", "8f", 0.0578, 0.3905, 0.1126], ["O", "8f", 0.0605, 0.1373, 0.6178], ["O", "8f", 0.1657, 0.3761, 0.8625], ["O", "8f", 0.1956, 0.1249, 0.3678]], "relaxed_in": "r²SCAN", "starting_structure": "a measured one from the Crystallography Open Database"}, "ground_state": {"method": "r²SCAN", "program": "dft", "energy_above_hull_meV_per_atom": 0, "magnetic_order": "none"}, "notes_on_the_results": {"notes": ["The same calculation in plain r²SCAN gives 23.50 eV. Part of that difference is the core's own, and alike in all of the element's crystals."]}, "run_times": {"this_property": ["HSE06 single point (32 atoms, 12 k-points): 34 s on 16 vCPUs (AMD EPYC).", "r²SCAN DFPT permittivity and Born charges with their ground state (32 atoms, 32 k-points): 65 s on 16 vCPUs (AMD EPYC).", "pydefect, image-charge correction: 2 s on 4 vCPUs (AMD EPYC).", "HSE06 ΔSCF core-level binding energy from a ground state and a spin-polarised core-hole run (64 atoms, 6 k-points): 13 min on 16 vCPUs (AMD EPYC).", "r²SCAN single point (32 atoms, 12 k-points): 4 s on 4 vCPUs (AMD EPYC).", "r²SCAN ΔSCF core-level binding energy from a ground state and a spin-polarised core-hole run (64 atoms, 6 k-points): 23 s on 16 vCPUs (AMD EPYC).", "Together these used 4.0 vCPU-hours."]}}